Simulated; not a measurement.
{"formula": "Sr2NpS4", "space_group": "Pbam", "property": "refractive index and optical absorption", "method": {"name": "r²SCAN+rVV10 by independent particles, moved to HSE06's gap, without excitons, local fields, phonons or spin–orbit coupling", "program": "dft", "known_error": "We have no test on magnets, and in our tests on 54 other crystals with direct gaps over 1.2 eV, it missed the refractive index measured below the gap by 3% on average."}, "notes": ["Spin–orbit coupling, which is left out, splits a partly filled f shell, and may change the gap and this spectrum markedly.", "The onsets share the error of HSE06's gap. We have no test on such magnets, and in our tests on four magnetic dioxides of actinides HSE06 missed the measured gap by 0.3 eV on average.", "Coordinates of k are in the reciprocal axes of the conventional cell.", "The remaining notes are on the crystal's structure and ground state.", "A partly filled 5f shell has several states in r²SCAN, and a calculation can end in one that is up to 0.1 eV per atom above the lowest, with another gap and another ranking of the magnetic orders.", "The ground state's moments on neptunium are the spins alone, without the orbital moments that spin–orbit coupling brings. The real moments on neptunium, and their order, may be quite different, or they may vanish.", "r²SCAN puts the filled 5f levels of neptunium too high and the empty ones too low, so the real gap may be much wider than r²SCAN's.", "r²SCAN+rVV10 can choose the wrong magnetic order, or give one to a crystal that really has none."], "caution": "Some of these results are doubtful; see the notes after them.", "values": {"refractive_index_at_long_wavelengths": 2.23, "electronic_permittivity": 4.95, "refractive_index_at_589_nm": 2.34, "refractive_index_at_589_nm_by_polarisation": {"along a": 2.27, "along b": 2.36, "along c": 2.39}, "birefringence_at_long_wavelengths": 0.087, "birefringence_at_589_nm": 0.128, "abbe_number": null, "onset_of_direct_absorption_at_1_per_μm_eV": 2.65, "onset_above_band_gap_eV": 0.15, "onset_of_direct_absorption_at_10_per_μm_eV": 3.09, "direct_absorption_at_589_nm_per_μm": 0, "efficiency_of_an_ideal_solar_cell_0.5_μm_thick_by_direct_absorption_percent": 8.9}, "structure": {"cell": {"a": 7.338, "b": 12.042, "c": 4.188}, "sites": [["Sr", "4g", 0.0866, 0.3175, 0], ["Np", "2b", 0, 0, 0.5], ["S", "4g", 0.2312, 0.0501, 0], ["S", "4h", 0.1295, 0.7955, 0.5]], "relaxed_in": "r²SCAN+rVV10", "starting_structure": "a calculated one from the Alexandria database"}, "ground_state": {"method": "r²SCAN+rVV10", "program": "dft", "energy_above_hull_meV_per_atom": 30, "magnetic_order": "ferromagnetic", "kind_of_order_is_decided_in_this_method": false}, "notes_on_the_results": {"notes": ["Every transition is moved up by 1.68 eV, which makes the least direct gap 2.53 eV, as in HSE06. The band gap in HSE06 is 2.50 eV, and without phonons nothing is absorbed between the two.", "The transition across r²SCAN+rVV10's least direct gap, at the zone-boundary point k = (0, 0, 0.5), is forbidden or nearly so: its Kane energy 2|p|²/m is under 0.01 eV. The first transition at that point whose mean Kane energy is 1 eV or more lies 1.94 eV higher.", "Some polarisation reaches 1 per μm at 2.63 eV, and at 2.72 eV all of them do, a spread of 0.09 eV. By axis, it is first reached at 2.72 eV along a, 2.63 eV along b and 2.70 eV along c.", "Up to 10 eV, the mean ε₂, smoothed by 0.1 eV, has peaks of 1.4 at 3.2 eV and 5.6 at 6.8 eV.", "The mean index rises by 0.1381 from 656 to 486 nm, for an Abbe number of 9.7, which doesn't count, since the crystal absorbs at or near those wavelengths.", "Sunlight (AM1.5G) offers 6.2 mA/cm² above the band gap of 2.50 eV, of which a film 500 nm thick on a mirror, with no reflection at its front, absorbs 4.4. With only the radiative loss of a perfect absorber with that gap, a film's efficiency would be 8.9%. That is as uncertain as the absorption near the edge.", "The shift exceeds the gap that it corrects, so the strength of the absorption near the edge is uncertain. Where that absorption is strong, the index is uncertain too, even at long wavelengths. In a magnet one shift for all transitions is crude, and those within an ion's own shell, which colour many such crystals, are missing. With Np, spin–orbit coupling could lower the edge by anything from almost nothing to about 1.2 eV, and no value from this spectrum is corrected for that. If p, d or f levels of Np form a band edge, spin–orbit coupling mixes them, which can brighten a weak or forbidden transition, though not one that parity forbids, and can shrink the spread between polarisations. r²SCAN+rVV10 misplaces the f levels of Np, so the transitions from or to them are unreliable.", "The remaining notes are on the crystal's structure and ground state.", "The magnetic order is undecided, since the lowest states are too close to rank with confidence.", "The gap depends on the order: in r²SCAN+rVV10 and on the same k-points, another state, with opposed spins and no net moment, has a gap that is 0.13 eV wider."]}, "run_times": {"this_property": ["HSE06 single point with band energies, 2 runs (14 atoms, 30 k-points, bands at 7 k-points, spin-polarised): 6.8 to 11 min each on 16 vCPUs (Intel Xeon).", "PBEsol+U single point, 2 runs (14 atoms, 6 k-points, spin-polarised): 17 to 29 s each on 4 vCPUs (Intel Xeon).", "PBEsol+U search for the lowest filling of the orbitals (14 atoms, 6 k-points, spin-polarised, light settings): 2.2 min on 4 vCPUs (Intel Xeon).", "r²SCAN+rVV10 single point with independent-particle optics, 2 runs (14 atoms, 120 k-points, spin-polarised): 1.9 min (1 k-point for the optics, 66 empty bands) and 11 min (111 empty bands, k·p interpolation between the k-points) on 16 vCPUs (Intel Xeon).", "Together these used 8.5 vCPU-hours."]}}